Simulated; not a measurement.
{"series": "cyclo[C(CHC)CHCHCHCHCH]* → cyclo[C(CC)CHCHCHCHCH]* + H*, on the clean faces of conductors", "what_changes": "the face", "about": "These values are gathered from the members' own records, and the series may have further members that aren't given here. A pair of members is compared in the methods that have both. The methods disagree on it if two put it in opposite orders, each by more than any stated margin, and it's otherwise too close to tell if one is within that margin. Signs are counted likewise. A percentage is null where the mean size is within the margin. Agreement between methods doesn't show that they're right.", "quantities": [{"quantity": "the reaction's energy, in eV", "methods_and_checks": ["Plane-wave PAW DFT. rev-vdW-DF2 made the structures and vibrations, from starts that learned potentials proposed, and r²SCAN+rVV10, optB88-vdW and RPBE are single points on those structures. optB88-vdW is close kin to rev-vdW-DF2, so their agreement shows little, and RPBE has no dispersion, so it binds large fragments too weakly. A star marks what is adsorbed. Each fragment is alone in its cell on a clean face, where a film that grows is crowded and rough. Energies are electronic, with no zero-point energy unless they say so. Against 9 binding energies of H, O and small molecules on Ru, Rh and Ir, derived from measurements, the mean absolute error was 0.33 eV (29% of the mean size) in rev-vdW-DF2, 0.49 (43%) in r²SCAN+rVV10, 0.33 (29%) in optB88-vdW and 0.29 (25%) in RPBE. In rev-vdW-DF2, all of them were too strong. RPBE's error is mostly that of NH₃ and two alkanes, which it binds too weakly or not at all. In rev-vdW-DF2, 7 differences between them of over 0.2 eV (0.61 on average) were 25% off, and 100% had the right sign. So rev-vdW-DF2 missed our pass mark (0.2 eV and 25%, with differences under 50% off and 85% right in sign). Trends between faces are barely tested. No measured case had a halogen, a precursor or a large ligand, or was on Mo or a compound."], "members": [{"member": "Mo(111)", "rev-vdW-DF2": -0.12, "r²SCAN+rVV10": -0.23, "optB88-vdW": -0.06, "RPBE": -0.04}, {"member": "Ru(10-15)", "rev-vdW-DF2": 0.07, "r²SCAN+rVV10": -0.08, "optB88-vdW": 0.13, "RPBE": 0.17}], "agreement": {"margin": 0.05, "all methods but RPBE": {"on_each_member's_sign": {"agree": 1, "disagree": 1}, "on_each_pair's_order": {"agree": 1, "disagree": 0}}, "all methods": {"on_each_member's_sign": {"agree": 0, "disagree": 1, "too_close_to_tell": 1}, "on_each_pair's_order": {"agree": 1, "disagree": 0}}, "r²SCAN+rVV10 against rev-vdW-DF2": {"on_each_member's_sign": {"agree": 1, "disagree": 1}, "on_each_pair's_order": {"agree": 1, "disagree": 0}, "mean_difference": -0.13, "mean_absolute_difference_as_percent_of_the_mean_size": 136.8, "mean_absolute_difference_in_changes_between_members_as_percent_of_their_mean_size": 21.1}, "optB88-vdW against rev-vdW-DF2": {"on_each_member's_sign": {"agree": 2, "disagree": 0}, "on_each_pair's_order": {"agree": 1, "disagree": 0}, "mean_difference": 0.06, "mean_absolute_difference_as_percent_of_the_mean_size": 63.2, "mean_absolute_difference_in_changes_between_members_as_percent_of_their_mean_size": 0.0}, "RPBE against rev-vdW-DF2": {"on_each_member's_sign": {"agree": 1, "disagree": 0, "too_close_to_tell": 1}, "on_each_pair's_order": {"agree": 1, "disagree": 0}, "mean_difference": 0.09, "mean_absolute_difference_as_percent_of_the_mean_size": 94.7, "mean_absolute_difference_in_changes_between_members_as_percent_of_their_mean_size": 10.5}}}, {"quantity": "the barrier, as the rise from the reactants to the highest of them, the top and the products, in eV", "methods_and_checks": ["Plane-wave PAW DFT. rev-vdW-DF2 made the structures and vibrations, from starts that learned potentials proposed, and r²SCAN+rVV10, optB88-vdW and RPBE are single points on those structures. optB88-vdW is close kin to rev-vdW-DF2, so their agreement shows little, and RPBE has no dispersion, so it binds large fragments too weakly. A star marks what is adsorbed. Each fragment is alone in its cell on a clean face, where a film that grows is crowded and rough. Energies are electronic, with no zero-point energy unless they say so. Against 15 barriers of small molecules on Ru, Rh, Ir and NiAl, derived from measurements (three are those of functionals that match molecular beams, one of them RPBE), the mean absolute error was 0.41 eV (46% of the mean size) in rev-vdW-DF2, 0.50 (55%) in r²SCAN+rVV10, 0.35 (39%) in optB88-vdW and 0.16 (18%) in RPBE. On average rev-vdW-DF2 put the 7 from the gas 0.56 eV (77%) too low, the 5 splittings on the surface 0.29 eV (31%) too low and the 3 recombinations 0.28 eV (22%) too high. In rev-vdW-DF2, 29 differences between them of over 0.2 eV (0.87 on average) were 58% off, and 86% had the right sign. So rev-vdW-DF2 missed our pass mark (0.2 eV and 25%, with differences under 50% off and 85% right in sign). RPBE met it. Trends between faces are barely tested. No measured case had a halogen, a precursor or a large ligand, or was on Mo or a silicide."], "members": [{"member": "Mo(111)", "rev-vdW-DF2": 0.95, "r²SCAN+rVV10": 0.95, "optB88-vdW": 1.07, "RPBE": 1.16}, {"member": "Ru(10-15)", "rev-vdW-DF2": 0.81, "r²SCAN+rVV10": 0.74, "optB88-vdW": 0.92, "RPBE": 0.95}], "agreement": {"margin": 0.05, "all methods but RPBE": {"on_each_member's_sign": {"agree": 2, "disagree": 0}, "on_each_pair's_order": {"agree": 1, "disagree": 0}}, "all methods": {"on_each_member's_sign": {"agree": 2, "disagree": 0}, "on_each_pair's_order": {"agree": 1, "disagree": 0}}, "r²SCAN+rVV10 against rev-vdW-DF2": {"on_each_member's_sign": {"agree": 2, "disagree": 0}, "on_each_pair's_order": {"agree": 1, "disagree": 0}, "mean_difference": -0.035, "mean_absolute_difference_as_percent_of_the_mean_size": 4.0, "mean_absolute_difference_in_changes_between_members_as_percent_of_their_mean_size": 50.0}, "optB88-vdW against rev-vdW-DF2": {"on_each_member's_sign": {"agree": 2, "disagree": 0}, "on_each_pair's_order": {"agree": 1, "disagree": 0}, "mean_difference": 0.115, "mean_absolute_difference_as_percent_of_the_mean_size": 13.1, "mean_absolute_difference_in_changes_between_members_as_percent_of_their_mean_size": 7.1}, "RPBE against rev-vdW-DF2": {"on_each_member's_sign": {"agree": 2, "disagree": 0}, "on_each_pair's_order": {"agree": 1, "disagree": 0}, "mean_difference": 0.175, "mean_absolute_difference_as_percent_of_the_mean_size": 19.9, "mean_absolute_difference_in_changes_between_members_as_percent_of_their_mean_size": 50.0}}}]}